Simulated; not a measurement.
{"formula": "Y3Mg11", "space_group": "Immm", "property": "plasma frequency and Fermi velocity", "method": {"name": "r²SCAN", "program": "The DFT code and BoltzTraP2 26.3.1", "known_error": "In our tests on 28 metals, its plasma frequencies missed the measured ones by 13% in the median and were mostly too high, most of all in the magnets Fe and FeSn, at 1.7 and 2.6 times the measured."}, "notes": ["BoltzTraP2 interpolated the bands from 1781 irreducible k-points. The sums over the Fermi surface are at 300 K, without spin–orbit coupling. The plasma frequency is Drude's, unscreened. All electrons are taken to have one mean free path λ, which isn't calculated. Correlations that make electrons heavier are left out."], "structure": {"cell": {"a": 4.942, "b": 11.266, "c": 12.748}, "sites": [["Y", "2a", 0, 0, 0], ["Y", "4i", 0, 0, 0.2839], ["Mg", "2d", 0.5, 0, 0.5], ["Mg", "4h", 0, 0.1575, 0.5], ["Mg", "8l", 0, 0.2727, 0.1461], ["Mg", "8l", 0, 0.3728, 0.3667]], "relaxed_in": "r²SCAN", "starting_structure": "a calculated one from the Alexandria database"}, "values": {"plasma_frequency_eV": 3.57, "rms_fermi_velocity_1e5_m_per_s": 4.41, "resistivity_times_mean_free_path_1e-16_ohm_m2": 18.2, "lowest_plasma_frequency_eV": 3.33, "highest_plasma_frequency_eV": 3.83, "resistivity_times_mean_free_path_along_best_axis_1e-16_ohm_m2": 17.5, "resistivity_times_mean_free_path_along_worst_axis_1e-16_ohm_m2": 19.5}, "ground_state": {"method": "r²SCAN", "program": "dft", "energy_above_hull_meV_per_atom": 60, "magnetic_order": "none"}, "notes_on_the_results": {"notes": ["The plasma frequency is 3.83 eV along c, 3.51 along a and 3.33 along b, with a root mean square of 3.57. On their own k-mesh, these sums have 0.63 states per eV and atom at the Fermi level.", "The resistivity times λ is 17.5 × 10⁻¹⁶ Ω m² along c, 17.7 along a and 19.5 along b, with a harmonic mean of 18.2."]}, "run_times": {"this_property": ["r²SCAN single point with band energies, 9 runs (14 atoms, 135 k-points): from 9 s (bands at 44 k-points) to 76 s (bands at 1,781 k-points) on 16 vCPUs (AMD EPYC), summing to 4.2 min.", "BoltzTraP2, band interpolation and Boltzmann transport, 5 runs (14 atoms, 10 bands): from 3 s (44 irreducible k-points) to 19 s (1,781 irreducible k-points) on 4 vCPUs (AMD EPYC), summing to 35 s.", "Together these used 70 vCPU-minutes."]}}